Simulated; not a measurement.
{"formula": "La2MnRhSi4", "space_group": "Amm2", "property": "magnetic ground state among collinear orders", "method": {"name": "r²SCAN", "program": "dft", "known_error": "On metals of V to Ni other than oxides and halides in our tests, it told rightly whether a magnet has a net moment or is an antiferromagnet in 82 of 96, made strong magnets' net moments 14% too large on average, and gave moments to 13 of 22 that have no magnetic order. Its competing phases and elements may have used any of our builds. Put on one zero, their energies agreed within 0.13 meV per atom in nine of ten, but about one magnetic run in fifty ended in another state."}, "notes": ["The moments are spins alone, and a site's is that within a sphere whose radius is about 0.4 of its atom's shortest bond.", "A label such as Si3 counts that element's sites, in the structure's order.", "Plain r²SCAN's moments in the antiferromagnetic metals that we tested were about right where the measured ones are large, but 1 to 2 μB too high where those are about 2 μB or less. Plain r²SCAN also gives moments, small or large, to many metals that have no magnetic order."], "caution": "Some of these results are doubtful; see the notes after them.", "structure": {"cell": {"a": 4.139, "b": 4.239, "c": 17.456}, "sites": [["La", "2a", 0, 0, 0], ["La", "2b", 0.5, 0, 0.2029], ["Mn", "2a", 0, 0, 0.3501], ["Rh", "2b", 0.5, 0, 0.853], ["Si", "2a", 0, 0, 0.6362], ["Si", "2a", 0, 0, 0.7774], ["Si", "2b", 0.5, 0, 0.4256], ["Si", "2b", 0.5, 0, 0.5655]], "relaxed_in": "r²SCAN", "starting_structure": "a calculated one from the Open Quantum Materials Database"}, "values": {"magnetic_order": "antiferromagnetic", "kind_of_order_is_decided_in_this_method": true, "net_moment_μB_per_formula_unit": 0.0, "site_moments_μB": {"Mn": [3.4, -3.4], "Si3": [0.06, -0.06]}, "list_of_orders": [{"order": "spins opposed in all of the Mn–Mn pairs at 4.16 Å, none at 4.26 Å and none at 8.94 Å", "energy_meV_per_magnetic_atom": -62}, {"order": "the ground state's order (spins opposed in none of the Mn–Mn pairs at 4.16 Å, all at 4.26 Å and half at 8.94 Å)", "energy_meV_per_magnetic_atom": -61}, {"order": "spins opposed in all of the Mn–Mn pairs at 4.16 Å, none at 4.26 Å and half at 8.94 Å", "energy_meV_per_magnetic_atom": -52}, {"order": "spins opposed in all of the Mn–Mn pairs at 4.16 Å, none at 4.26 Å and all at 8.94 Å", "energy_meV_per_magnetic_atom": -39}, {"order": "parallel spins", "energy_meV_per_magnetic_atom": 0}]}, "ground_state": {"method": "r²SCAN", "program": "dft", "energy_above_hull_meV_per_atom": 16}, "notes_on_the_results": {"notes": ["By their coarse meshes of k-points, the list's energies can be several meV off.", "Spins are parallel out to 4.14 Å, and opposed in all of the Mn–Mn pairs at 4.24 Å and in all at 5.92 Å. The spins form alternating (011) layers, 4.1 Å apart.", "This is the lowest state found from seven collinear starts. The list's distances and energies, per Mn, are from rougher runs with fewer k-points, on the structure relaxed from parallel spins. With the two compared states relaxed and with the full k-points, this state lies 71 meV per Mn below parallel spins. The order that is lowest in the list has no final run to set against this one, so the pattern of the opposed spins is in doubt. The list leaves out further states, from −31 up."]}}